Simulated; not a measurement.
{"formula": "HfPt2Al3", "space_group": "Pmc2_1", "property": "optical response and colour of a metal", "method": {"name": "r²SCAN", "program": "dft", "known_error": "In our tests on 21 metals, its reflectance near 633 nm missed the measured one by 4 percentage points in the median, but by 19 to 28 in copper, TiN and AuAl₂, and in an earlier test by 38 in VN."}, "notes": ["The spectrum is that of independent particles, without local fields or spin–orbit coupling. The free electrons' damping isn't calculated, but taken as 0.1 eV. The transitions between bands are smeared by 0.1 eV, and their lifetimes, which would smooth peaks and dips, are left out.", "A reflectance is a flat surface's at normal incidence, and the colour is that of its mirror reflection in daylight. They and ε are means over polarisations. The film is free-standing and has that mean ε, and the sunlight is AM1.5G. The sphere is far smaller than the wavelength, and a value for a range is a mean over photon energy.", "The lowest plasmon is taken as the first energy at which ε₁ rises through zero with an ε₂ under 2, or under 5 if that zero is sharp. The strongest peak of energy loss can lie far higher. Over 8 eV ε₁ often grazes zero, so the plasmon can be many eV wide, and another zero could have counted. Its energy hasn't been tested against measurement."], "structure": {"cell": {"a": 3.972, "b": 7.588, "c": 6.639}, "sites": [["Hf", "2a", 0, 0.0784, 0], ["Pt", "2a", 0, 0.3838, 0.233], ["Pt", "2b", 0.5, 0.1258, 0.7123], ["Al", "2a", 0, 0.3106, 0.6058], ["Al", "2b", 0.5, 0.1955, 0.3309], ["Al", "2b", 0.5, 0.4086, 0.9337]], "relaxed_in": "r²SCAN", "starting_structure": "a calculated one from the Alexandria database"}, "values": {"unscreened_plasma_energy_of_free_electrons_eV": 3.45, "least_unscreened_plasma_energy_over_polarisations_eV": 3.02, "polarisation_of_plasmon_and_onset": "along a", "lowest_plasmon_eV": 18.07, "interband_onset_eV": null, "reflectance_percent": {"450 nm": 56, "550 nm": 59, "633 nm": 57, "650 nm": 57}, "permittivity_at_633_nm": {"ε1": -1.5, "ε2": 23}, "interband_ε2": {"0.5 eV": 68, "0.75 eV": 61, "1 eV": 49, "1.25 eV": 38, "1.5 eV": 31, "2 eV": 23, "3 eV": 12, "5 eV": 8.0}, "plasmonic_quality_−ε1/ε2_at_633_nm": 0.07, "colour_CIELAB": {"L*": 81, "a*": -1, "b*": 2, "C*": 2}, "sunlight_absorbed_by_an_opaque_piece_percent": 39, "daylight_through_a_10_nm_film_percent": 21, "width_of_hyperbolic_range_eV": 0.0, "absorption_of_a_small_sphere_in_water_um2_per_um3": {"400 to 700 nm": 16, "700 to 1350 nm": 4.3}, "mean_interband_ε2_from_800_to_2500_nm": 48}, "ground_state": {"method": "r²SCAN", "program": "dft", "energy_above_hull_meV_per_atom": 101, "magnetic_order": "none"}, "notes_on_the_results": {"notes": ["The free electrons' plasma energy is 3.45 eV (4.1 along a, 3.2 along b and 3.0 along c). The plasmon is given for light polarised along a, where the crystal conducts best. That polarisation's ε₁ first rises through zero at 0.61 eV, but with an ε₂ of 62 that is too damped to count as a plasmon. The lowest zero that is sharp, or has little loss, is the plasmon at 18.07 eV.", "For light polarised along a, the ε₂ of the transitions between bands is already over 1 at 0.3 eV, the lowest energy that is looked at, so no onset is given. A clear window, in which it stays under 1 just above the plasmon, is looked for only where the plasmon lies under 5 eV.", "At 633 nm, by axis, ε is −2.8 + 23i along a, 1.7 + 21i along b and −3.5 + 23i along c. Depending on the polarisation, it reflects 58% along a, 53% along b and 59% along c, a contrast of 6 points.", "The absorption of a small sphere of it in water has no strong, clear peak between 0.5 and 5 eV, but rises to 60 μm² per μm³ by 5 eV. The sphere's plasmon needs ε₁ near −3.5 and a small ε₂.", "From 5.27 eV to 5.89 eV, ε₁ is negative for one polarisation and positive for another, and that is the widest of several such stretches. But to count as hyperbolic it has to be larger in size than ε₂ in both, and no such range is 0.05 eV wide. Within that stretch it comes nearest at 5.37 eV, where ε is −0.55 + 7.1i along a, 0.17 + 7.4i along b and 0.58 + 7.5i along c."]}, "run_times": {"this_property": ["r²SCAN single point with independent-particle optics (12 atoms, 320 k-points, 160-point k-mesh for the optics, 163 bands, k·p interpolation between the k-points): 2.5 min on 4 vCPUs (AMD EPYC)."]}}